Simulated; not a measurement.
{"defect": "a dangling bond on Ge, backed by two Ge and one O", "passivant": "P in place of the Ge", "place": "0.8 Å into the Ge from interface 1, Ge(001) under GeO₂", "stack": "GeO₂ on Ge(001)", "series": ["one dangling bond's passivants (at H99, a dangling bond on Ge, backed by two Ge and one O) in a stack of GeO₂ on Ge(001), by the passivant", "P in place of the Ge on the dangling bonds in a stack of GeO₂ on Ge(001)"], "model": "The clean cell has 193 atoms and is 11.4 × 11.4 Å in the plane. It repeats 18 Å of Ge and 11 Å of amorphous GeO₂, with no vacuum. In the plane the Ge has r²SCAN's lattice constant (a = 5.677 Å). The film is one small, fully bonded network of about 3.6 g/cm³, which stands in for the glass. The channel's atoms with one, two and three bonds to O number 4, 4 and 0 at interface 1, and 1, 4 and 3 at interface 2. The cell is one of 48 networks that were annealed by switching bonds under a model of springs, with six H atoms on chosen sorts of site. The learned potential PET-MAD relaxed the lowest, and r²SCAN chose among eight for a low energy, a clean gap, a small field in the channel and a usual density. The cell was aged until 47 anneals and pushes with PET-MAD proposed nothing that r²SCAN put 0.01 eV lower. r²SCAN then relaxed its atoms and its period. A real interface has many local structures, and this is only one.", "method": "Plane-wave PAW DFT in our DFT code, with waves that fade out about a cutoff of 510 eV and end at 561, the one k-point (¼, ¼, ¼) and 0.01 eV of Gaussian smearing. The meta-GGA r²SCAN and the screened hybrid HSE06 each relaxed all the atoms, at a fixed lattice. The learned potential PET-MAD, which knows no charge, relaxed 11 starts of the bare defect and 15 with the passivant, and proposed their forms. Rough neutral single points, and then the relaxed states' orbitals, suggested which charges could be stable with the Fermi level between about -1.6 and 1.6 eV on HSE06's scale below. No charge past ±4 was tried, nor past ±2 in a cell that differs from the clean one only by an O atom or an added H. r²SCAN relaxed the likeliest forms, and any that were built by rule, with the charge +1, 0 or −1 when bare and +1, 0, −1 or −2 with the passivant. HSE06 relaxed the lowest of them, and further starts. Each charge's lowest state was then solved again with a free spin and a search for lower electronic states. A charge counts only if it stays at the defect, and its periodic images are removed by this study's own solution of Komsa and Pasquarello's model for layered dielectrics. The single points are only of the charges that HSE06 holds. So small a cell can't show a shallow level. A layer's band edges are calculated apart, in the same functional on a k-mesh, and lined up by the potential at its inner atoms. They are the bulk material's, and lack a thin layer's confinement, though a monolayer's are those of the lone sheet. A crystal's have r²SCAN's shift from spin–orbit coupling, which nothing else has, and a glass's lie in the tails of its bands. No energy has vibrations or temperature.", "known_errors": "Against 10 measured activation energies of H₂'s reaction with dangling bonds and of the H's loss, with zero-point terms, HSE06 was 0.35 eV off on average (16% of their size). That missed our marks, but beat predicting no change between like cases. The others' mean misses were: HISS 0.36 eV (17%), r²SCAN 0.39 eV (18%). At the Si and Ge of a channel, its barriers counted from H₂ in the gas were on average 0.33 eV too low (21%), and its energies to free an H atom 0.48 eV too high (18%). Some of the measured barriers count from H₂ dissolved in the oxide, which could move that first error by 0.1 eV (6%) either way. Those are all in Si, SiGe, SiC or SiO₂, and no other material's, passivant's or step's energy was checked. r²SCAN's anharmonic X–H stretches were on average 2.6% from 12 measured ones, some of them on free surfaces. That failed our check, as it did no better between like cases than predicting no change. Against 10 measured levels of dangling bonds at Si and SiC under SiO₂, HSE06 was 0.58 eV off on average (28% of the gap). That failed our check, as it did no better between like cases than predicting no change. On Si its +1/0 levels were on average 0.31 eV too low (28%), and its 0/−1 levels 0.13 eV too high (12%). On SiC those of a C adatom over a second-layer C, which may not be the measured centre, were 2.01 eV too high (62%). Against 46 measured levels of main-group defects in bulk crystals, placed in the middle of such stacks' channels, HSE06 gave a value for 43, and was 0.13 eV off on average (7% of the gap). That missed our marks, but beat predicting no change between like cases. Against 24 measured levels of transition metals placed likewise, HSE06 was 0.18 eV off on average (13% of the gap). That passed our check. Against 9 measured levels in insulators, which are less surely assigned, HSE06 gave a value for 7, and was 0.54 eV off on average (8% of the insulator's calculated gap), mostly too low. That missed our marks, but beat predicting no change between like cases. Against 36 measured valence offsets at insulators, HSE06 was 0.73 eV off on average (36% of their size), mostly too low. That missed our marks, but beat predicting no change between like cases. HSE06's isotropic hyperfine couplings were a median of 22% from 9 measured ones. That missed our marks, but beat predicting no change between like cases. This stack's HSE06 barrier for holes from Ge into amorphous GeO₂, as a mean over its interfaces, is 0.64 eV (16%) under the median of 3 laboratories' measurements, which span 0.9 eV. A 4×4 k-mesh moved r²SCAN's formation energies of seven defects by up to 0.03 eV (about 1%) in a stack on Si that is 12 Å wide, and a Si vacancy's by 0.18 eV (about 5%) in one of 11 Å. The search for forms had one round unless the method says two, and it can miss a lower one, above all in a glass. After one round, a harder search put some charge over 0.1 eV lower in r²SCAN in 18 of 70 random defects, by 0.55 eV on average (19% of those formation energies) and up to 1.3. After two, a third round did so in 8 of 50 others, by 0.47 eV on average (23% of those formation energies) and up to 1.0. A state with fewer than two unpaired electrons had our DFT code's light search for lower electronic states, and its standard one lowered none of 180 such states. In 139 defects, VASP's r²SCAN levels on the same structures differed by 0.02 eV on average (0.8% of the first layer's HSE06 gap). In 73 cases drawn at random, a wider search from another seed found a passivated form over 0.1 eV lower in r²SCAN for 21, by up to 3.44 eV (74% of its binding energy). In 69 cases, VASP's r²SCAN binding energy on the same structures differed by 0.03 eV on average (0.5%).", "notes": ["At a level outside the gap of Ge, one of the two charges would in time give its carrier to those bands. It stays at the defect here, since this thin cell's gap is wider or its own atoms hold it."], "conventions": "Edges, levels and orbitals count from each functional's own valence edge of Ge, where that layer comes nearest to the bare defect. A built-in field makes that edge vary with depth, which moves any energy that changes the charge. A binding energy is what it takes to remove the passivant, and a reaction energy is negative where passivation gives energy off. A solid element has its r²SCAN structure, a dense k-mesh, and no spin unless it's Cr, Mn, Fe, Co or Ni. An energy at an edge or at mid-gap has the Fermi level there in Ge, and each defect in its lowest held charge. Atoms keep their numbers in the clean stack, added ones follow those, and z runs across the layers. Each near atom is at its periodic image nearest the defect, so a bond may cross the cell's edge. An IAO charge is an atom's charge in our DFT code's intrinsic atomic orbitals.", "band_edges_eV": {"HSE06": {"Ge": {"valence": 0.0, "conduction": 0.67}, "amorphous GeO₂": {"valence": -3.55, "conduction": 1.64}}, "HISS": {"Ge": {"valence": 0.0, "conduction": 0.93}, "amorphous GeO₂": {"valence": -4.05, "conduction": 2.23}}, "TASK": {"Ge": {"valence": 0.0, "conduction": 0.73}, "amorphous GeO₂": {"valence": -3.13, "conduction": 2.1}}, "r²SCAN": {"Ge": {"valence": 0.0, "conduction": 0.26}, "amorphous GeO₂": {"valence": -2.88, "conduction": 1.06}}, "G₀W₀ from HSE06, in the bulk crystal, on HSE06's scale, with no like correction to the defect's levels": {"known_error": "G₀W₀'s edges aren't shown to be better than the hybrids'.", "Ge": {"valence": -0.51, "conduction": 0.27}}}, "reaction_energy_at_mid-gap_eV": {"exchanging atoms with black P and Ge": {"HSE06": -0.63, "HISS": -0.72, "r²SCAN": -0.54}}, "effect on the gap of Ge": {"bare, it has a deep level in the gap; with the passivant, it is neutral across the gap": ["HSE06", "HISS", "TASK", "r²SCAN"]}, "lowest_held_charges_as_the_Fermi_level_rises_through_that_gap": {"bare": {"HSE06": ["0", "−1"], "HISS": ["+1", "0", "−1"], "TASK": ["0", "−1"], "r²SCAN": ["0", "−1"]}, "passivated": {"HSE06": ["0"], "HISS": ["0"], "TASK": ["0"], "r²SCAN": ["0"]}}, "charge_transition_levels_eV": {"bare": {"+1/0": {"HSE06": -0.04, "HISS": 0.07, "TASK": -0.28, "r²SCAN": -0.25}, "0/−1": {"HSE06": 0.25, "HISS": 0.52, "TASK": 0.22, "r²SCAN": 0.05}}, "passivated": {"+1/0": {"HSE06": -0.57, "HISS": -0.43, "TASK": -0.7}}}, "agreement_of_the_functionals": {"all_give_the_reaction_with_the_elements_one_sign": true}, "bare_at_mid-gap_in_HSE06": [{"charge": "−1", "net_spin_moment_mu_B": 0, "atoms": [{"atom": "Ge91", "bonds_angstrom": {"O165": 1.805, "Ge81": 2.592, "Ge88": 2.62}, "bond_angles_degrees": [89.6, 89.9, 95.8], "iao_charge": 0.42, "iao_charge_in_the_clean_stack": 0.62}], "largest_move_of_a_host_atom_angstrom": {"within 5 Å": 0.58, "beyond": 0.07}, "localised_orbitals": [{"eV": -0.16, "spin": "both", "filling": 1.0, "share_on_the_near_atoms": 0.59, "largest_shares": {"Ge91": 0.23, "Ge88": 0.09, "Ge81": 0.09, "O165": 0.05}}], "included_correction_for_periodic_images_eV": 0.02}], "passivated_in_HSE06": [{"charge": "+1", "net_spin_moment_mu_B": 1, "atoms": [{"atom": "P194", "bonds_angstrom": {"O165": 1.559, "Ge81": 2.379, "Ge88": 2.384}, "bond_angles_degrees": [107.1, 108.0, 113.3], "iao_charge": 0.72}], "new_bonds_angstrom": {"Ge81–P194": 2.38, "Ge88–P194": 2.38, "O165–P194": 1.56}, "largest_move_of_a_host_atom_angstrom": {"within 5 Å": 0.25, "beyond": 0.35}, "hirshfeld_spins": {"P194": 0.47, "O165": 0.1}, "hyperfine_couplings_MHz": [{"atom": "P194", "isotope": "P-31", "isotropic": 583.4, "principal_values": [389.2, 399.5, 961.4]}, {"atom": "O165", "isotope": "O-17", "isotropic": -29.0, "principal_values": [-63.3, -12.0, -11.5]}, {"atom": "Ge88", "isotope": "Ge-73", "isotropic": 10.1, "principal_values": [2.7, 13.5, 14.2]}, {"atom": "Ge81", "isotope": "Ge-73", "isotropic": 7.7, "principal_values": [0.4, 11.0, 11.7]}], "localised_orbitals": [{"eV": -0.18, "spin": "down", "filling": 0.0, "share_on_the_near_atoms": 0.75, "largest_shares": {"P194": 0.37, "Ge88": 0.07, "O165": 0.07, "Ge81": 0.07}}], "included_correction_for_periodic_images_eV": 0.04}, {"charge": "0", "net_spin_moment_mu_B": 0, "atoms": [{"atom": "P194", "bonds_angstrom": {"O165": 1.596, "Ge81": 2.402, "Ge88": 2.421}, "bond_angles_degrees": [100.7, 101.8, 101.8], "iao_charge": 0.55}], "new_bonds_angstrom": {"Ge81–P194": 2.4, "Ge88–P194": 2.42, "O165–P194": 1.6}, "largest_move_of_a_host_atom_angstrom": {"within 5 Å": 0.17, "beyond": 0.21}, "included_correction_for_periodic_images_eV": 0.0, "near_atoms_angstrom": {"P194": [0.0, 0.0, 0.0], "O165": [-1.13, -1.12, 0.15], "Ge81": [1.55, -1.06, -1.5], "Ge88": [-1.07, 1.58, -1.5], "O156": [-0.67, 2.06, 2.3], "O145": [2.11, 2.01, 1.45], "Ge94": [-2.35, -2.37, -0.31], "O187": [-1.66, -1.27, 3.14], "Ge126": [0.98, 2.55, 2.69], "O148": [1.17, -1.57, 3.39], "Ge73": [0.25, -2.58, -2.94], "Ge80": [-2.63, 0.31, -2.91], "Ge90": [3.31, -2.22, -0.15], "O158": [2.58, -2.84, 1.33], "Ge96": [-2.12, 3.58, -0.49], "Ge76": [2.97, 0.32, -2.94], "Ge75": [0.28, 3.08, -2.92]}}], "charges_tried_and_not_held_with_the_passivant": {"HSE06": {"+2": "a hole lay in the stack's own filled states, wholly or in part"}, "r²SCAN": {"+1": "a hole lay in the stack's own filled states, wholly or in part", "−1": "an electron lay in the stack's own empty states, wholly or in part", "−2": "an electron lay in the stack's own empty states, wholly or in part"}}, "run_times": ["r²SCAN relaxation in our DFT code, 9 runs (192 to 193 atoms): 119 to 332 s each on 16 vCPUs (AMD EPYC).", "search of the defect's forms with the learned potential PET-MAD, 2 runs (192 atoms): 116 to 136 s each on 16 vCPUs (AMD EPYC).", "r²SCAN single point with a search for lower states in our DFT code, 4 runs (192 to 193 atoms): 159 to 287 s each on 16 vCPUs (AMD EPYC).", "r²SCAN rough single points on the proposed forms in our DFT code, 3 runs (192 atoms): 134 to 210 s each on 16 vCPUs (AMD EPYC, Intel Xeon, Intel Xeon 6975P-C).", "HSE06 relaxation in our DFT code (193 atoms): 317 s on 32 vCPUs (AMD EPYC).", "HSE06 single point with a search for lower states in our DFT code, 4 runs (192 to 193 atoms): 43 to 56 s each on one H200.", "HSE06 relaxation in our DFT code, 3 runs (192 atoms): 20 to 33 s each on one H200.", "HISS single point with a search for lower states in our DFT code, 4 runs (192 to 193 atoms): 60 to 87 s each on one H200.", "TASK single point with a search for lower states in our DFT code, 4 runs (192 to 193 atoms): 150 to 266 s each on 16 vCPUs (AMD EPYC).", "r²SCAN relaxation in our DFT code, 7 runs (192 atoms): 13 to 26 s each on one H100.", "r²SCAN single point with a search for lower states in our DFT code (192 atoms): 13 s on one H100.", "HSE06 relaxation in our DFT code, 3 runs (192 atoms): 17 to 34 s each on one H100.", "HSE06 single point with a search for lower states in our DFT code, 2 runs (192 atoms): 44 to 66 s each on one H100.", "HISS single point with a search for lower states in our DFT code, 2 runs (192 atoms): 59 to 77 s each on one H100.", "TASK single point with a search for lower states in our DFT code, 2 runs (192 atoms): 16 to 21 s each on one H100."]}